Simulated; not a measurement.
{"formula": "ScCo5Zn7", "space_group": "Imm2", "property": "Bader charges", "method": {"name": "r²SCAN, with Bader's analysis of the density", "program": "our DFT code", "known_error": "In our tests on over 100 crystals, our DFT code's and VASP's mean charges of an element differed by 0.01 e in the median, and by about 0.3 e at most, in perchlorates, where our DFT code's match a calculation with all the electrons."}, "notes": ["Sites are numbered by element in the order of the structure's list, and are given only where an element's atoms differ by 0.05 e or more.", "A Bader charge is not an oxidation state: in a salt it's usually smaller, and in an alloy it also counts how the atoms share the space.", "Our own script averages the atoms' charges, and gives any maximum of the density on a bond between two like atoms of a non-metal or metalloid to those atoms.", "Electrons between the atoms, as in an electride, count as an atom's unless the density has a maximum there.", "The remaining notes are on the crystal's structure and ground state.", "r²SCAN puts the magnetic metals Cr, Fe and Co too low in energy beside many of their compounds, so one that has been made can seem unstable, most of all where that element is among its competing phases.", "r²SCAN can give a metal moments that are too large, or that the real one lacks, and can choose the wrong order."], "structure": {"cell": {"a": 4.844, "b": 8.446, "c": 8.509}, "sites": [["Sc", "2a", 0, 0, 0], ["Co", "2b", 0, 0.5, 0.2934], ["Co", "8e", 0.2464, 0.2431, 0.7812], ["Zn", "2a", 0, 0, 0.3448], ["Zn", "2a", 0, 0, 0.675], ["Zn", "2b", 0, 0.5, 0.7511], ["Zn", "4d", 0, 0.2926, 0.5279], ["Zn", "4d", 0, 0.3415, 0.0309]], "relaxed_in": "r²SCAN", "starting_structure": "a calculated one from the Alexandria database"}, "values": {"mean_charges_e": {"Sc": 1.61, "Co": -0.28, "Zn": -0.03}, "charges_of_unlike_sites_e": {"Co1": -0.23, "Co2": -0.29, "Zn1": -0.04, "Zn2": 0.06, "Zn3": -0.08, "Zn4": -0.08, "Zn5": 0.01}, "mean_basin_volumes_Å3": {"Sc": 11.4, "Co": 13.0, "Zn": 13.9}}, "ground_state": {"method": "r²SCAN", "program": "our DFT code", "energy_above_hull_meV_per_atom": 7, "magnetic_order": "ferromagnetic"}, "run_times": {"this_property": ["Our DFT code, r²SCAN single point with Bader charges (13 atoms, 600 k-points, spin-polarised): 2.1 min on 16 vCPUs (AMD EPYC)."]}}